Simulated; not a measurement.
{"formula": "MgAg2Zn4", "space_group": "Cm", "property": "plasma frequency and Fermi velocity", "method": {"name": "r²SCAN", "program": "The DFT code and BoltzTraP2 26.3.1", "known_error": "In our tests on 28 metals, its plasma frequencies missed the measured ones by 13% in the median and were mostly too high, most of all in the magnets Fe and FeSn, at 1.7 and 2.6 times the measured."}, "notes": ["BoltzTraP2 interpolated the bands from 11551 irreducible k-points. The sums over the Fermi surface are at 300 K, without spin–orbit coupling. The plasma frequency is Drude's, unscreened. All electrons are taken to have one mean free path λ, which isn't calculated. Correlations that make electrons heavier are left out."], "structure": {"cell": {"a": 13.508, "b": 5.638, "c": 6.612, "beta": 117.39}, "sites": [["Mg", "2a", 0, 0, 0], ["Mg", "2a", 0.3005, 0, 0.7362], ["Ag", "2a", 0.068, 0, 0.4641], ["Ag", "2a", 0.339, 0, 0.1868], ["Ag", "2a", 0.5252, 0, 0.9904], ["Ag", "2a", 0.779, 0, 0.7015], ["Zn", "2a", 0.5591, 0, 0.4356], ["Zn", "2a", 0.8332, 0, 0.172], ["Zn", "4b", 0.1576, 0.249, 0.8669], ["Zn", "4b", 0.1964, 0.2458, 0.3061], ["Zn", "4b", 0.4285, 0.2548, 0.5778]], "relaxed_in": "r²SCAN", "starting_structure": "a calculated one from the Alexandria database"}, "values": {"plasma_frequency_eV": 6.35, "rms_fermi_velocity_1e5_m_per_s": 10.1, "resistivity_times_mean_free_path_1e-16_ohm_m2": 13.1, "lowest_plasma_frequency_eV": 5.57, "highest_plasma_frequency_eV": 6.93, "resistivity_times_mean_free_path_along_best_axis_1e-16_ohm_m2": 11.4, "resistivity_times_mean_free_path_along_worst_axis_1e-16_ohm_m2": 16.2}, "ground_state": {"method": "r²SCAN", "program": "dft", "energy_above_hull_meV_per_atom": 64, "magnetic_order": "none"}, "notes_on_the_results": {"notes": ["The plasma frequency is 6.93 eV along b, 6.48 at 12° from the normal to the ab plane and 5.57 at 12° from a, with a root mean square of 6.35. On their own k-mesh, these sums have 0.24 states per eV and atom at the Fermi level.", "The resistivity times λ is 11.4 × 10⁻¹⁶ Ω m² along b, 12.7 at 11° from c and 16.2 at 11° from the normal to the bc plane, with a harmonic mean of 13.1.", "The remaining notes are on the crystal's structure and ground state.", "The crystal's relaxation began in space group P1 with 14 atoms in the primitive cell, and ended within 0.03 Å of the higher symmetry of space group Cm."]}, "run_times": {"this_property": ["r²SCAN single point with band energies, 22 runs (14 atoms, 216 k-points): from 30 s (bands at 170 k-points) to 1.9 min (bands at 674 k-points) on 16 vCPUs (AMD EPYC), summing to 27 min.", "BoltzTraP2, band interpolation and Boltzmann transport, 3 runs (14 atoms, 7 bands): from 12 s (170 irreducible k-points) to 16 s (1,348 irreducible k-points) on 4 vCPUs (AMD EPYC), summing to 44 s.", "BoltzTraP2, band interpolation and Boltzmann transport, 2 runs (14 atoms, 7 bands): 44 s (4,142 irreducible k-points) and 6.6 min (11,551 irreducible k-points) on 32 vCPUs.", "Together these used 11 vCPU-hours."]}}